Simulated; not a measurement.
{"formula": "V6AuAl5", "space_group": "Immm", "property": "electric field gradients and quadrupole couplings", "method": {"name": "r²SCAN", "program": "dft", "known_error": "These runs use the DFT code's usual PAW data, as the ground state did."}, "notes": ["The gradients are for atoms at rest. Vzz is the tensor's principal value of largest size. A coupling is the size of eQVzz/h, for the isotope's tabulated quadrupole moment Q (Stone, IAEA, INDC(NDS)-0833, 2021). A site's number counts its element's sites in the structure's order.", "Spin–orbit coupling is left out, which can move the gradients at and beside Au. In our tests it moved some heavy elements' by next to nothing, and Bi's in Bi₂Se₃ by over half.", "The gradients are those of the magnetic state, whose order, uneven filling of the orbitals or slight distortion can give a site a gradient or an asymmetry that the structure's symmetry forbids. Where it makes a site's atoms differ, the largest is given. An NQR line leaves out the hyperfine field of that order, which would split it.", "The remaining notes are on the crystal's structure and ground state.", "A non-collinear magnetic order, of which none was calculated, may be lower.", "r²SCAN can give a metal moments that are too large, or that the real one lacks, and can choose the wrong order.", "r²SCAN's large moments on V made several metals' volumes over 5% too large in our tests."], "caution": "Some of these results are doubtful; see the notes after them.", "structure": {"cell": {"a": 4.067, "b": 8.146, "c": 10.688}, "sites": [["V", "4g", 0, 0.2685, 0], ["V", "8l", 0, 0.2391, 0.3291], ["Au", "2b", 0, 0.5, 0.5], ["Al", "2c", 0.5, 0.5, 0], ["Al", "4i", 0, 0, 0.1524], ["Al", "4j", 0.5, 0, 0.3252]], "relaxed_in": "r²SCAN", "starting_structure": "a calculated one from the Alexandria database"}, "values": {"sites": {"V1": {"Vzz_1e21_V_per_m2": -2.4, "asymmetry": 0.5, "isotope": "51V", "quadrupole_coupling_size_MHz": 3.02, "highest_NQR_line_MHz": 0.629}, "V2": {"Vzz_1e21_V_per_m2": -2.45, "asymmetry": 0.76, "isotope": "51V", "quadrupole_coupling_size_MHz": 3.07, "highest_NQR_line_MHz": 0.619}, "Au": {"Vzz_1e21_V_per_m2": 20.3, "asymmetry": 0.89, "Vzz_axis": "along c", "isotope": "197Au", "quadrupole_coupling_size_MHz": 269, "highest_NQR_line_MHz": 151}, "Al1": {"Vzz_1e21_V_per_m2": -2.94, "asymmetry": 0.57, "isotope": "27Al", "quadrupole_coupling_size_MHz": 10.4, "highest_NQR_line_MHz": 2.96}, "Al2": {"Vzz_1e21_V_per_m2": -1.84, "asymmetry": 0.43, "isotope": "27Al", "quadrupole_coupling_size_MHz": 6.53, "highest_NQR_line_MHz": 1.9}, "Al3": {"Vzz_1e21_V_per_m2": -2.71, "asymmetry": 0.54, "isotope": "27Al", "quadrupole_coupling_size_MHz": 9.59, "highest_NQR_line_MHz": 2.74}}}, "ground_state": {"method": "r²SCAN", "program": "dft", "energy_above_hull_meV_per_atom": 0, "magnetic_order": "antiferromagnetic"}, "notes_on_the_results": {"notes": ["By Löwdin's projections in the DFT code, Au's d orbitals hold 9.52 electrons, and dxy + dx²−y² − (dxz + dyz)/2 − dz² is −0.02, with z along the axis of Vzz. These counts move charge from anions to cations, so they compare only between sites with like neighbours, and to about 0.03 electron. A positive imbalance makes Vzz more positive, but uneven p orbitals, which aren't counted, often outweigh it.", "The gradient at Au is less sure than the known error says. Those of linear gold(I) were 11 to 38% too small, and those of square-planar gold(III) up to 1.9 mm/s off, most of all where the measured one is near zero.", "At V1, V2, Al1, Al2 and Al3, a coarser mesh of k-points may change the gradient by up to a quarter, or by 0.04 × 10²¹ V/m² where it is small.", "Where the asymmetry is near 1, Vzz's sign and axis say little."]}, "run_times": {"this_property": ["r²SCAN single point with electric field gradients (12 atoms, 1,080 k-points, spin-polarised): 54 s on 16 vCPUs (Intel Xeon).", "r²SCAN single point with electric field gradients on a coarser k-mesh as a check (12 atoms, 540 k-points, spin-polarised): 2.1 min on 4 vCPUs (Intel Xeon).", "r²SCAN single point (12 atoms, 540 k-points, spin-polarised): 50 s on 16 vCPUs (AMD EPYC).", "Together these used 36 vCPU-minutes."]}}